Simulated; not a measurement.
{"formula": "LiPr2RuO6", "space_group": "P2_1/c", "property": "relaxed structure and formation energy", "method": {"name": "r²SCAN", "program": "our DFT code", "known_error": "On compounds of trivalent lanthanides with 4f in the core in our tests, it missed measured volumes by 1.5% and five formation enthalpies by 0.1 eV per atom on average. Its competing phases and elements may have used any of our builds. Put on one zero, their energies agreed within 0.13 meV per atom in nine of ten, but about one magnetic run in fifty ended in another state."}, "notes": ["A learned potential took the relaxation's first steps, and DFT finished it. No distortion of lower symmetry was looked for, except any that an order of spins or orbitals brings, so the crystal may be unstable against one.", "The hull is built from a list of measured and predicted phases of these elements, in the same method. Most of those were relaxed by a learned potential and then loosely by DFT, which in a few left the potential's cell as it was.", "A label such as O1 counts that element's sites, in the structure's order.", "The formation energy is relative to bcc Li, double hcp Pr, hcp Ru and O₂ molecules.", "Our list of phases has no other structure of this formula, so none was compared.", "The relaxed crystal is itself among the listed phases, one from the Materials Project.", "Pr is calculated as trivalent, with its 4f electrons held in the core, so their moment and levels are left out. Its PAW file is pslibrary's, regenerated with an added f projector that was set by agreement with VASP.", "Holding 4f in the core leaves false steps in formation energy from one lanthanide to the next. In our tests against measurement, and relative to La₂O₃, the sesquioxides in plain r²SCAN are bound too weakly by 0.4 eV for each Pr, 0.25 for Nd and 0.1 for Sm, and too strongly by up to 0.1 for Tb to Er and 0.2 for Tm. Gd's and Lu's, with 4f in the valence, are 0.15 and 0.2 too weak on that scale. The steps are smaller in alloys. The energy above the hull mostly cancels these steps. A frozen 4f shell overstates the lanthanides' contraction. In our r²SCAN tests against measured cells, insulators' volumes were typically 2% too large with Pr or Nd and 1 to 2% too small with Dy to Tm, against 0.5% too large with Y, La or Lu. Pr's filled 4f level can really lie above the anions' bands, and narrow the gap greatly. Pr₂O₃'s measured optical gap is 3.9 eV (quoted by Boust et al., arXiv:2110.00400), while in our test HSE06 gave 5.3 with Pr's 4f shell frozen.", "Its gap is called direct or indirect in the zone of the magnetic cell, which is twice as large as the crystal's primitive cell and folds its bands.", "The calculation leaves out spin–orbit coupling, which is strong on Ru, and can change or remove the moments, and with them the order and any gap.", "r²SCAN can choose the wrong magnetic order, or give one to a crystal that really has none."], "caution": "Some of these results are doubtful; see the notes after them.", "structure": {"cell": {"a": 5.473, "b": 5.721, "c": 9.477, "beta": 124.96}, "sites": [["Li", "2a", 0, 0, 0], ["Pr", "4e", 0.2356, 0.0617, 0.749], ["Ru", "2d", 0.5, 0, 0.5], ["O", "4e", 0.1684, 0.1918, 0.4564], ["O", "4e", 0.2638, 0.716, 0.4531], ["O", "4e", 0.3429, 0.0232, 0.257]], "relaxed_in": "r²SCAN", "before_relaxation": {"source": "a calculated one from the Materials Project", "space_group": "P2_1/c", "cell": {"a": 5.511, "b": 5.802, "c": 9.539, "beta": 124.82}, "sites": [["Li", "2a", 0, 0, 0], ["Pr", "4e", 0.2336, 0.0667, 0.7487], ["Ru", "2d", 0.5, 0, 0.5], ["O", "4e", 0.1614, 0.1888, 0.4532], ["O", "4e", 0.2643, 0.7129, 0.4495], ["O", "4e", 0.3496, 0.0263, 0.2562]]}}, "values": {"formation_energy_eV_per_atom": -2.643, "energy_above_hull_meV_per_atom": 0, "band_gap_eV": 1.28, "gap_is_direct": true, "least_direct_gap_eV": 1.28, "density_g_per_cm3": 6.63, "volume_Å3_per_atom": 12.16, "magnetic_order_without_4f_moments": "antiferromagnetic", "kind_of_order_is_decided_in_this_method": true, "net_moment_without_4f_moments_μB_per_formula_unit": 0.0, "dimensions_of_bonding": 3, "is_polar": false, "nearest_neighbours_Å": {"Ru–O": 1.95, "Li–O": 2.06, "Pr–O": 2.39}, "neighbours": {"Li": "6 O (2 at 2.06, 2 at 2.13 and 2 at 2.14 Å) [LiO₆ octahedron]", "Pr": "8 O at 2.39 to 2.72 Å [1 more O at 3.17 Å]", "Ru": "6 O (4 at 1.95 and 2 at 1.96 Å) [RuO₆ octahedron]", "O1": "1 Ru at 1.95 Å, 1 Li at 2.14 Å and 3 Pr (1 at 2.42, 1 at 2.61 and 1 at 2.68 Å)", "O2": "1 Ru at 1.96 Å, 1 Li at 2.13 Å and 3 Pr (1 at 2.44, 1 at 2.60 and 1 at 2.72 Å)", "O3": "1 Ru at 1.95 Å, 1 Li at 2.06 Å and 2 Pr at 2.39 and 2.44 Å"}, "shortest_distances_of_other_pairs_Å": {"Li–Pr": 3.17, "Pr–Ru": 3.18, "Pr–Pr": 3.86, "Li–Ru": 3.88}, "lowest_mixture_of_other_formulas": [{"formula": "Pr3RuO7", "space_group": "Pnma", "share_of_atoms": 0.733, "formation_energy_eV_per_atom": -2.876, "structure_is_by_analogy": true}, {"formula": "Li3RuO4", "space_group": "P2/c", "share_of_atoms": 0.267, "formation_energy_eV_per_atom": -1.808, "structure_is_from": "the Materials Project"}], "energy_above_that_mixture_meV_per_atom": -51}, "notes_on_the_results": {"notes": ["Through its 6 O, Li shares faces with 2 Pr, edges with 4 Pr, and corners with 2 Pr and 6 Ru. Through its 8 O, Pr shares faces with 1 Li and 1 Ru, edges with 2 Li, 4 Pr and 2 Ru, and corners with 1 Li, 6 Pr and 1 Ru. Through its 6 O, Ru shares faces with 2 Pr, edges with 4 Pr, and corners with 6 Li and 2 Pr.", "The Pr₃RuO₇ in the mixture lies 2 meV per atom below a measured form, which is in space group Cmcm (COD 1522185).", "Without a U, the gap in r²SCAN of a compound with moments on an open d shell can be several times too narrow."]}, "run_times": {"relaxation_and_ground_state": ["The learned potential PET-OMat, first guess at the structure, which DFT may not use (20 atoms): 11 s on 4 vCPUs (AMD EPYC).", "Our DFT code, r²SCAN single point, 7 runs (20 atoms): from 7 s (24 k-points, light settings) to 27 s (36 k-points, spin-polarised, light settings) on 4 vCPUs (Intel Xeon), summing to 2.0 min.", "Our DFT code, r²SCAN single point, 9 runs (spin-polarised): from 7 s (40 atoms, 18 k-points, light settings) to 57 s (40 atoms, 96 k-points) on 16 vCPUs, summing to 3.3 min.", "Our DFT code, r²SCAN relaxation (20 atoms, 36 k-points, spin-polarised, 6 steps): 18 s on 16 vCPUs (Intel Xeon).", "Our DFT code, r²SCAN single point with band energies, 2 runs (40 atoms, 96 k-points, spin-polarised): 1.9 min (bands at 27 k-points) and 2.5 min (bands at 92 k-points) on 16 vCPUs (Intel Xeon).", "Together these used 2.3 vCPU-hours."]}}